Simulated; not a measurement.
{"formula": "C23H13Cl2NO", "space_group": "P-1", "property": "relaxed structure and formation energy", "method": {"name": "r²SCAN+rVV10", "program": "dft", "known_error": "On molecular and organic crystals with hydrogen in our tests, none with a Hubbard U, it put 14 formation energies 0.1 eV per atom below their measured enthalpies, and made volumes 5% too small, on average. Its competing phases and elements may have used any of our builds. Put on one zero, their energies agreed within 0.13 meV per atom in nine of ten, but about one magnetic run in fifty ended in another state."}, "notes": ["The hull is built from a list of measured and predicted phases of these elements, in the same method. Most of those were relaxed by a learned potential and then loosely by DFT, which in a few left the potential's cell as it was.", "The formation energy leaves out zero-point energy, which matters with so much hydrogen.", "The cohesive energy is relative to free atoms, and not to free molecules.", "An organic compound can lie far above the hull and still keep, since its bonds change only over high barriers.", "The groups are judged by their atoms' distances, and leave out bonds to metals.", "A label such as C1 counts that element's sites, in the structure's order.", "The formation energy is relative to graphite, H₂ molecules, O₂ molecules, N₂ molecules and Cl₂ molecules.", "Our list of phases has no other structure of this formula, so none was compared."], "caution": "Some of these results are doubtful; see the notes after them.", "structure": {"cell": {"a": 7.816, "b": 8.247, "c": 12.999, "alpha": 92.63, "beta": 103.37, "gamma": 89.88}, "sites": [["C", "2i", 0.0201, 0.0149, 0.2103], ["C", "2i", 0.0807, 0.2187, 0.055], ["C", "2i", 0.0904, 0.8272, 0.9445], ["C", "2i", 0.119, 0.9291, 0.8682], ["C", "2i", 0.1407, 0.4518, 0.3914], ["C", "2i", 0.1691, 0.524, 0.3048], ["C", "2i", 0.1935, 0.0631, 0.2079], ["C", "2i", 0.222, 0.1648, 0.1298], ["C", "2i", 0.2443, 0.2788, 0.5438], ["C", "2i", 0.2527, 0.7321, 0.6412], ["C", "2i", 0.2704, 0.3523, 0.4534], ["C", "2i", 0.2768, 0.7966, 0.5509], ["C", "2i", 0.3303, 0.5013, 0.2726], ["C", "2i", 0.3423, 0.0037, 0.2837], ["C", "2i", 0.3535, 0.5534, 0.7913], ["C", "2i", 0.3631, 0.5743, 0.1839], ["C", "2i", 0.3758, 0.1907, 0.6059], ["C", "2i", 0.3795, 0.6273, 0.701], ["C", "2i", 0.4332, 0.3287, 0.4238], ["C", "2i", 0.4329, 0.7664, 0.5144], ["C", "2i", 0.4616, 0.4012, 0.3323], ["C", "2i", 0.4616, 0.8316, 0.4209], ["C", "2i", 0.4806, 0.4523, 0.8474], ["H", "2i", 0.0178, 0.4694, 0.4153], ["H", "2i", 0.0699, 0.6011, 0.2591], ["H", "2i", 0.1121, 0.8929, 0.3286], ["H", "2i", 0.1204, 0.2952, 0.567], ["H", "2i", 0.1351, 0.7601, 0.669], ["H", "2i", 0.2014, 0.7869, 1.0037], ["H", "2i", 0.1785, 0.8763, 0.5074], ["H", "2i", 0.232, 0.5761, 0.8163], ["H", "2i", 0.262, 0.6508, 0.1397], ["H", "2i", 0.3549, 0.2002, 0.1285], ["H", "2i", 0.3533, 0.1436, 0.6781], ["H", "2i", 0.4725, 0.043, 0.277], ["H", "2i", 0.4576, 0.3945, 0.9163], ["O", "2i", 0.0101, 0.0807, 0.7162], ["N", "2i", 0.3208, 0.9068, 0.3552], ["Cl", "2i", 0.116, 0.3402, 0.9564], ["Cl", "2i", 0.3309, 0.9925, 0.8722]], "relaxed_in": "r²SCAN+rVV10", "before_relaxation": {"source": "a measured one from the Crystallography Open Database", "space_group": "P-1", "cell": {"a": 7.874, "b": 8.367, "c": 13.195, "alpha": 91.61, "beta": 103.44, "gamma": 90.08}, "sites": [["C", "2i", 0.0198, 0.015, 0.2093], ["C", "2i", 0.0825, 0.2169, 0.0567], ["C", "2i", 0.0879, 0.8288, 0.9443], ["C", "2i", 0.1164, 0.9292, 0.8685], ["C", "2i", 0.1443, 0.4508, 0.3906], ["C", "2i", 0.171, 0.5214, 0.3045], ["C", "2i", 0.1924, 0.0616, 0.2082], ["C", "2i", 0.2207, 0.1636, 0.1311], ["C", "2i", 0.2481, 0.2816, 0.5439], ["C", "2i", 0.2546, 0.7343, 0.6383], ["C", "2i", 0.2721, 0.3528, 0.4534], ["C", "2i", 0.2779, 0.7973, 0.5491], ["C", "2i", 0.3326, 0.4979, 0.2731], ["C", "2i", 0.3409, 0.0013, 0.2843], ["C", "2i", 0.3544, 0.5572, 0.7887], ["C", "2i", 0.3655, 0.5694, 0.1846], ["C", "2i", 0.3776, 0.1949, 0.6064], ["C", "2i", 0.3802, 0.6305, 0.6994], ["C", "2i", 0.4345, 0.3272, 0.4245], ["C", "2i", 0.4337, 0.7665, 0.5133], ["C", "2i", 0.4619, 0.399, 0.3327], ["C", "2i", 0.4618, 0.8295, 0.4204], ["C", "2i", 0.48, 0.4573, 0.8454], ["H", "2i", 0.0364, 0.4673, 0.4098], ["H", "2i", 0.0829, 0.5865, 0.2647], ["H", "2i", 0.088, 0.899, 0.316], ["H", "2i", 0.1393, 0.2935, 0.5627], ["H", "2i", 0.1517, 0.7597, 0.6612], ["H", "2i", 0.183, 0.7917, 0.9963], ["H", "2i", 0.1898, 0.8629, 0.5097], ["H", "2i", 0.2495, 0.5759, 0.8109], ["H", "2i", 0.2803, 0.6373, 0.1448], ["H", "2i", 0.3362, 0.1958, 0.1304], ["H", "2i", 0.3582, 0.151, 0.6684], ["H", "2i", 0.4556, 0.0345, 0.2825], ["H", "2i", 0.4596, 0.4072, 0.9052], ["O", "2i", 0.0135, 0.0813, 0.7184], ["N", "2i", 0.3193, 0.9041, 0.3539], ["Cl", "2i", 0.1184, 0.3388, 0.959], ["Cl", "2i", 0.3278, 0.9906, 0.8727]]}}, "values": {"formation_energy_eV_per_atom": -0.048, "energy_above_hull_meV_per_atom": 227, "cohesive_energy_eV_per_atom": 5.5, "band_gap_eV": 1.75, "gap_is_direct": true, "least_direct_gap_eV": 1.75, "density_g_per_cm3": 1.59, "volume_Å3_per_atom": 10.18, "magnetic_order": "none", "covalent_groups_of_non_metals_per_formula_unit": {"C23H13Cl2NO": 1}, "dimensions_of_bonding": 0, "is_polar": false, "nearest_neighbours_Å": {"H–O": 1.03, "C–H": 1.08, "C–N": 1.29, "C–O": 1.33, "C–C": 1.36, "C–Cl": 1.73}, "neighbours": {"C1": "1 O at 1.33 Å and 2 C at 1.40 and 1.42 Å", "C2 and C4": "2 C at 1.38 to 1.40 Å (121 to 122° apart) and 1 Cl at 1.73 Å", "C3, C5, C6, C8, C9, C10, C12, C15, C16, C17 and C23": "1 H at 1.08 to 1.09 Å and 2 C at 1.36 to 1.43 Å (C–C–C 119 to 122°)", "C7, C11, C13, C18, C19, C20 and C21": "3 C at 1.40 to 1.44 Å", "C14": "1 H at 1.09 Å, 1 N at 1.29 Å and 1 C at 1.44 Å (N–C–C 121°)", "C22": "1 N at 1.39 Å and 2 C at 1.40 and 1.41 Å", "H1, H2, H4, H5, H6, H7, H8, H9, H10, H11, H12 and H13": "1 C at 1.08 to 1.09 Å", "H3": "1 O at 1.03 Å, facing 1 N at 1.59 Å (O–H···N 152°)", "O": "1 H at 1.03 Å and 1 C at 1.33 Å", "N": "2 C at 1.29 and 1.39 Å (122° apart)", "Cl1 and Cl2": "1 C at 1.73 Å"}, "lowest_mixture_of_other_formulas": [{"formula": "C", "share_of_atoms": 0.537}, {"formula": "CH4", "space_group": "I-43m", "share_of_atoms": 0.188, "formation_energy_eV_per_atom": -0.258, "structure_is_from": "the Materials Project"}, {"formula": "NH4Cl", "space_group": "P-43m", "share_of_atoms": 0.15, "formation_energy_eV_per_atom": -0.706, "structure_is_from": "the Materials Project"}, {"formula": "(H3O)Cl", "space_group": "R3m", "share_of_atoms": 0.125, "formation_energy_eV_per_atom": -0.969, "structure_is_from": "the Materials Project"}], "energy_above_that_mixture_meV_per_atom": 227}, "measured": ["Measured at 173 K: a = 7.874 Å, b = 8.367 Å, c = 13.195 Å, α = 91.61°, β = 103.44° and γ = 90.08° (Safin et al., CrystEngComm, 2014; COD 7216010). The relaxed volume is 3.6% smaller. In the measured cell, the relaxed fractional coordinates put every atom but H within 0.05 Å of its measured place, and every H within 0.23 Å. A measured place of H is often rough, above all where it was found with X-rays, which hardly see H and put it too near the atom that it is bonded to."], "notes_on_the_results": {"notes": ["DFT reaches this structure both by itself and after a learned potential has taken the relaxation's first steps. No distortion of lower symmetry was looked for, except any that an order of spins or orbitals brings, so the crystal may be unstable against one.", "The strongest bonds, judged by their lengths, form separate C₂₃H₁₃ONCl₂ groups, and the shortest contact between those is H–H at 2.10 Å. Between atoms other than H it is C–C at 3.16 Å.", "No moments survive from a start with parallel spins.", "The band gap is direct, at the zone-boundary point k = (0, 0.5, −0.5). The valence bands are as high at the zone-boundary point k = (0.5, −0.5, 0), to within 0.01 eV. Here k is in the reciprocal axes of the conventional cell.", "In our tests on crystals of molecules, so narrow a gap in r²SCAN+rVV10 was typically 25 to 40% narrower than HSE06's, which may itself be too narrow."]}, "run_times": {"relaxation_and_ground_state": ["The learned potential PET-MAD, first guess at the structure, which DFT may not use (80 atoms): 2.7 min on 4 vCPUs (AMD EPYC).", "r²SCAN+rVV10 single point, 2 runs (80 atoms, 12 k-points, spin-polarised): 27 to 29 s each on 16 vCPUs (Intel Xeon).", "r²SCAN+rVV10 relaxation, 5 runs (80 atoms): from 7 s (12 k-points, 2 steps) to 68 s (12 k-points, 14 steps) on 16 vCPUs, summing to 2.7 min.", "r²SCAN+rVV10 single point with band energies, 2 runs (80 atoms, 12 k-points): 24 s (bands at 47 k-points) and 28 s (bands at 84 k-points) on 16 vCPUs.", "Together these used 82 vCPU-minutes."]}}